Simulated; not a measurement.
{"formula": "C8H11N4NaO8", "space_group": "P-1", "property": "band gap", "method": {"name": "HSE06, without phonons or spin–orbit coupling, but for the values that name the coupling", "program": "dft", "known_error": "In our tests on 150 semiconductors to which it gave 1 to 4 eV, HSE06 missed the measured gap by 0.3 eV on average, and was up to about 1 eV too narrow in ionic ones."}, "notes": ["HSE06's band edges were sought on its k-mesh, at points where the ground state's bands lie at or near their edges, and where its own levels pointed to a narrower gap. So a place that symmetry doesn't fix is usually taken from those bands, and is only rough.", "Coordinates of k are in the reciprocal axes of the conventional cell."], "values": {"band_gap_eV": 3.89, "gap_type": "indirect", "valence_top_at": "Γ", "conduction_bottom_at": "zone-boundary point k = (0.5, 0, 0.5)", "least_direct_gap_eV": 3.98, "least_direct_gap_at": "near k = (0.29, −0.01, 0.25)", "band_gap_with_spin_orbit_eV": 3.89}, "structure": {"cell": {"a": 6.199, "b": 9.848, "c": 10.273, "alpha": 69.93, "beta": 80.61, "gamma": 80.77}, "sites": [["Na", "2i", 0.1722, 0.3441, 0.0928], ["C", "2i", 0.1961, 0.1296, 0.8928], ["C", "2i", 0.2325, 0.697, 0.4566], ["C", "2i", 0.2343, 0.5458, 0.5192], ["C", "2i", 0.2728, 0.7575, 0.3116], ["C", "2i", 0.2857, 0.0984, 0.665], ["C", "2i", 0.3107, 0.516, 0.2898], ["C", "2i", 0.3252, 0.9379, 0.7338], ["C", "2i", 0.3541, 0.8897, 0.8845], ["O", "2i", 0.1242, 0.1375, 0.3027], ["O", "2i", 0.1195, 0.2083, 0.9622], ["O", "2i", 0.1953, 0.5513, 0.8815], ["O", "2i", 0.2028, 0.4773, 0.6484], ["O", "2i", 0.2782, 0.8919, 0.2422], ["O", "2i", 0.3066, 0.1544, 0.5374], ["O", "2i", 0.3441, 0.4362, 0.2169], ["O", "2i", 0.441, 0.7683, 0.9461], ["N", "2i", 0.2169, 0.1815, 0.7493], ["N", "2i", 0.2696, 0.9854, 0.9546], ["N", "2i", 0.2741, 0.4628, 0.4311], ["N", "2i", 0.3101, 0.6629, 0.2347], ["H", "2i", 0.1723, 0.1412, 0.3864], ["H", "2i", 0.1842, 0.0413, 0.2954], ["H", "2i", 0.2019, 0.5289, 0.7947], ["H", "2i", 0.1948, 0.2953, 0.7054], ["H", "2i", 0.1776, 0.8921, 0.7259], ["H", "2i", 0.2022, 0.7661, 0.5212], ["H", "2i", 0.2723, 0.9509, 0.0626], ["H", "2i", 0.2792, 0.3518, 0.4731], ["H", "2i", 0.335, 0.5873, 0.8739], ["H", "2i", 0.3505, 0.7031, 0.1287], ["H", "2i", 0.4625, 0.8908, 0.6761]], "relaxed_in": "r²SCAN+rVV10", "starting_structure": "a measured one from the Crystallography Open Database"}, "ground_state": {"method": "r²SCAN+rVV10", "program": "dft", "energy_above_hull_meV_per_atom": 78, "band_gap_eV": 3.03, "magnetic_order": "none"}, "notes_on_the_results": {"notes": ["Spin–orbit coupling doesn't change the gap in r²SCAN on this structure, and so is taken not to change HSE06's.", "The remaining notes are on the crystal's structure and ground state.", "Its volume ends 5% smaller than in the measured structure from which it began. The calculation leaves out thermal and zero-point expansion."]}, "run_times": {"this_property": ["HSE06 single point with band energies (64 atoms, 12 k-points, bands at 7 k-points): 38 s on 16 vCPUs (AMD EPYC).", "r²SCAN single point, 2 runs (64 atoms): 11 s (24 k-points) and 24 s (72 k-points) on 16 vCPUs (AMD EPYC).", "r²SCAN single point with band energies, 2 runs (64 atoms, 24 k-points): 21 s (bands at 45 k-points) and 28 s (bands at 85 k-points) on 16 vCPUs (AMD EPYC).", "r²SCAN+SOC single point with band energies (64 atoms, 24 k-points, with a search for the band edges over many further k-points): 80 s on 16 vCPUs (AMD EPYC).", "Together these used 54 vCPU-minutes.", "Of these, the runs added for a study of the band edges with spin–orbit coupling (methods run: r²SCAN, r²SCAN+SOC) used 44 vCPU-minutes.", "A calculation may also rest on runs that weren't added for it."]}}